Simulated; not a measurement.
{"formula": "Ca3SF3", "space_group": "R-3", "property": "orbital make-up of the electronic states", "method": {"name": "r²SCAN, with Löwdin's projections of the states", "program": "our DFT code", "known_error": "In our tests on 61 crystals, our DFT code and VASP agreed within 0.05 eV on a centre and 1 point on a share nine times in ten, but another choice of orbitals often changes a share by 10 to 60% of itself, and typically moves a centre by 0.1 eV, or by 0.3 for an early metal's d and 0.7 for a metal's p."}, "notes": ["Our DFT code projects the states on free atoms' orbitals, made orthogonal by Löwdin's method, and our own script averages over energy, so counts and shares are approximate.", "A shell's centre is the mean energy of the middle 80% of its filled states, over all its element's atoms, and its marks are the means around their 10% and 90% points. Its count includes its share of the bonds, so a formally empty shell has one too.", "What a shell has below the lowest energy that is counted, as in the 2s bands of N, O and F, is left out, so its count can be short.", "Energies are from the valence-band top, and states are counted down to −12 eV. A shell may have gaps between its marks, so its centre is a mean and needn't be a level. Weight in a distant band can pull a mark far out, and the centre too.", "The shares of the highest filled and the lowest empty state are means over any states that are degenerate with them. Those within 0.3 eV can differ, since a flatter band nearby can outweigh that state.", "The empty d shell of Ca is projected on for the shares, and not for the counts.", "The d shell of Ca is wide enough to take in part of the neighbours' states, so its weight in the filled states can be too high.", "The remaining notes are on the crystal's structure and ground state.", "The gap in r²SCAN is typically 20 to 30% too narrow, by our tests."], "caution": "Some of these results are doubtful; see the notes after them.", "structure": {"cell": {"a": 6.733, "c": 19.457}, "sites": [["Ca", "18f", -0.0001, 0.3288, 0.4142], ["S", "6c", 0, 0, 0.1666], ["F", "18f", -0.0001, 0.3331, 0.6267]], "relaxed_in": "r²SCAN", "starting_structure": "a calculated one from the Alexandria database"}, "values": {"filled_shells": {"S 3p": {"electrons_per_atom": 5.4, "centre_eV": -3.9, "lower_mark_eV": -4.4, "upper_mark_eV": -3.3}, "F 2p": {"electrons_per_atom": 5.8, "centre_eV": -7.49, "lower_mark_eV": -8.1, "upper_mark_eV": -7.0}}, "shares_within_0.3_eV_of_the_valence_band_top_percent": {"Ca 3d": 45, "S 3p": 3, "F 2p": 3, "the rest": 49}, "shares_within_0.3_eV_of_the_conduction_band_bottom_percent": {"Ca 3d": 65, "F 2p": 4, "S 3p": 1, "the rest": 30}, "shares_of_the_highest_filled_state_percent": {"Ca 3d": 48, "S 3p": 3, "F 2p": 3, "the rest": 46}, "shares_of_the_lowest_empty_state_percent": {"Ca 3d": 48, "S 3p": 4, "F 2p": 1, "the rest": 47}}, "ground_state": {"method": "r²SCAN", "program": "our DFT code", "energy_above_hull_meV_per_atom": 69, "magnetic_order": "none"}, "notes_on_the_results": {"notes": ["The rest of the states lies in shells that aren't named, such as most elements' outer s, or in no orbital, as between the atoms. At the valence-band top and lowest empty state it is so large that the named shells are a poor description. Most metals' empty p shells aren't projected on, so their neighbours' counts and shares take in part of that weight."]}, "run_times": {"this_property": ["Our DFT code, r²SCAN single point with density of states, 2 runs (14 atoms, 5×5×5 k-mesh, 10×10×10 k-mesh for the density of states): 16 to 23 s each on 16 vCPUs (AMD EPYC).", "Of these, the runs added for the analysis of the shells (methods run: r²SCAN) used 6.1 vCPU-minutes.", "Of these, the runs added for the analysis of the band edges (methods run: r²SCAN) used 4.3 vCPU-minutes.", "A calculation may also rest on runs that weren't added for it."]}}